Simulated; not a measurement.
{"formula": "CdSiP2", "space_group": "I-42d", "property": "surface energy and band edges", "of": {"face": "(0 0 1)", "terminations": ["CdSi, with 2 P at 1.31 Å beneath it as cut", "2 P, with CdSi at 1.31 Å beneath it as cut"]}, "method": {"name": "r²SCAN on a slab", "program": "dft"}, "notes": ["The cut breaks 6.2 Cd–P (2.57 Å) and 6.2 Si–P (2.26 Å) bonds per nm², for the two new faces together.", "The slab's two sides differ, so its energy and stress are their means, and any pair of numbers is in the order of the terminations.", "The slab is bare and stoichiometric. A learned potential (PET-OMat) chose its cut.", "The remaining notes are on the crystal's structure and ground state.", "The gap in r²SCAN is typically 20 to 30% too narrow, by our tests."], "caution": "Some of these results are doubtful; see the notes after them.", "values": {"mean_surface_energy_J_per_m2": null, "ionisation_energy_eV": null, "electron_affinity_eV": null}, "structure": {"cell": {"a": 5.696, "c": 10.476}, "sites": [["Cd", "4a", 0, 0, 0], ["Si", "4b", 0, 0, 0.5], ["P", "8d", 0.2963, 0.25, 0.125]], "relaxed_in": "r²SCAN", "starting_structure": "a calculated one from the Open Quantum Materials Database", "slab": {"atoms": 64, "thickness_A": 21.0, "surface_cell": {"a": 8.05, "b": 8.05, "gamma": 90.0}}}, "ground_state": {"method": "r²SCAN", "program": "dft", "energy_above_hull_meV_per_atom": 0, "magnetic_order": "none"}, "notes_on_the_results": {"notes": ["As cut, the slab has an electric field inside, from a polar cut or from charge that passes between its sides, and it wasn't relaxed. Another termination of this face needn't have one. Such a field tilts a slab's levels, and makes its energy depend on its thickness. So its figures are unreliable, and none is given as a value."], "on_the_method": {"known_error": "None applies, since it gives no value."}}, "run_times": {"this_property": ["The learned potential PET-OMat, first guess at the structure, which DFT may not use (8 atoms): 8 s on 4 vCPUs (Intel Xeon).", "The learned potential PET-OMat, screening and relaxations of candidate slabs, 3 runs (at most 128 atoms): from 59 s (1 face) to 6.6 min (13 faces) on 16 vCPUs (AMD EPYC), summing to 8.7 min.", "r²SCAN relaxation in a fixed cell, 5 runs (cell with vacuum): from 21 s (24 atoms, 9 k-points, 3 steps) to 4.3 min (48 atoms, 6 k-points, 8 steps) on 16 vCPUs, summing to 9.6 min.", "r²SCAN single point, 5 runs: from 7 s (16 atoms, 45 k-points) to 45 s (24 atoms, 16 k-points, cell with vacuum) on 4 vCPUs (AMD EPYC), summing to 82 s.", "r²SCAN single point, 9 runs: from 13 s (16 atoms, 105 k-points) to 8.0 min (64 atoms, 49 k-points, cell with vacuum) on 16 vCPUs, summing to 13 min.", "r²SCAN single point with band energies, 2 runs (cell with vacuum): 53 s (40 atoms, 16 k-points, bands at 20 k-points) and 2.8 min (64 atoms, 15 k-points, bands at 18 k-points) on 16 vCPUs (AMD EPYC).", "r²SCAN single point with band energies (8 atoms, 75 k-points, bands at 1 k-point): 3 s on 4 vCPUs (AMD EPYC).", "HSE06 single point with band energies (8 atoms, 75 k-points, bands at 3 k-points): 20 s on 16 vCPUs (AMD EPYC).", "HSE06 single point, 2 runs (cell with vacuum): 67 s (24 atoms, 4 k-points) and 12 min (48 atoms, 6 k-points) on 16 vCPUs (AMD EPYC).", "Together these used 13 vCPU-hours.", "These runs were for 4 cuts of its faces together."]}}